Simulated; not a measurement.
{"formula": "PaO(AsO4)", "space_group": "C2/c", "property": "elastic stiffness", "method": {"name": "r²SCAN, from the stresses under strains of about 1% with the atoms relaxed, at 0 K", "program": "dft", "known_error": "In our tests of r²SCAN on semiconductors and insulators without moments, the bulk modulus was typically 6% from the measured one (167 crystals), and the shear modulus 4%, mostly too high (57), but no tested crystal had Pa."}, "notes": ["The constants are the independent ones, in Voigt's notation, with x along a and y in the plane of a and b.", "The first three moduli are a polycrystal's, as Hill's means of Reuss's and Voigt's bounds, and they give the sound speeds and the Debye temperature. The hydrostatic bulk modulus is a single crystal's, in the limit of zero pressure. The minimum conductivity is Cahill's estimate of what vibrations alone would carry in the same solid fully disordered, at high temperature, and isn't the crystal's.", "An elastically stable crystal can still have unstable vibrations.", "The values leave out spin–orbit coupling.", "The remaining notes are on the crystal's structure and ground state.", "Few compounds of Pa have been made, so a missing competing phase is likelier than usual.", "Where empty 5f levels set the gap, that in r²SCAN can be far narrower than a hybrid functional's, and we haven't tested it against measurement.", "With spin–orbit coupling a gap in r²SCAN is usually too narrow, so it needn't be nearer the real one than the gap without."], "caution": "Some of these results are doubtful; see the notes after them.", "values": {"bulk_modulus_GPa": 39.2, "shear_modulus_GPa": 27.0, "young_modulus_GPa": 65.9, "poisson_ratio": 0.22, "elastically_stable": true, "elastic_constants_GPa": {"C11": 174, "C12": 26.7, "C13": 76.3, "C22": 18.9, "C23": 7.6, "C33": 145, "C44": 12.9, "C55": 73.7, "C66": 24.4, "C15": 36.2, "C25": 4.7, "C35": -34.5, "C46": 2.9}, "density_g_per_cm3": 5.46, "hydrostatic_bulk_modulus_GPa": 16.4, "bulk_modulus_bounds_GPa": [16.4, 62.1], "shear_modulus_bounds_GPa": [16.7, 37.3], "universal_anisotropy_index": 8.9, "bulk_over_shear_modulus": 1.45, "young_moduli_along_x_y_z_GPa": [71.6, 14.5, 71.5], "linear_compressibilities_along_x_y_z_per_TPa": [-8.65, 60.1, 9.44], "longitudinal_sound_speed_km_per_s": 3.71, "transverse_sound_speed_km_per_s": 2.22, "mean_sound_speed_km_per_s": 2.46, "debye_temperature_K": 286, "minimum_lattice_thermal_conductivity_W_per_m_K": 0.69}, "structure": {"cell": {"a": 8.311, "b": 8.014, "c": 8.143, "beta": 120.06}, "sites": [["Pa", "4a", 0, 0, 0], ["As", "4e", 0, 0.3854, 0.25], ["O", "4e", 0, 0.9408, 0.25], ["O", "8f", -0.0097, 0.2632, 0.0759], ["O", "8f", 0.1916, 0.504, 0.34]], "relaxed_in": "r²SCAN", "starting_structure": "a calculated one from the Alexandria database"}, "ground_state": {"method": "r²SCAN", "program": "dft", "energy_above_hull_meV_per_atom": 0, "magnetic_order": "none"}, "notes_on_the_results": {"notes": ["The crystal is so anisotropic that its polycrystal's moduli are only a rough guide."]}, "run_times": {"this_property": ["r²SCAN relaxation in a fixed cell for the elastic constants, 9 runs (14 atoms, 75 k-points): from 7 s to 34 s (both of those: 6 steps) on 16 vCPUs, summing to 2.3 min."]}}